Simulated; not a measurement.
{"formula": "CrZrNbO6", "space_group": "P4_2nm", "property": "dielectric response", "method": {"name": "r²SCAN+U (U = 1 eV on Cr) finite displacements for the vibrations and the Born charges, by forces and Berry phases, and HSE06 perturbation theory for the electronic permittivity, at 0 K, in its magnetic order and averaged over that order's domains", "program": "dft", "known_error": "In our tests of this method on magnetic insulators in which HSE06 gave a value, most of them with a U, the electronic permittivity was typically 5% from the measured one (12 crystals, whose mean errors reached 10%), and the static one typically 7% (15, many measured at room temperature, whose mean errors reached 21%)."}, "notes": ["Perturbation theory here doesn't take r²SCAN with spin, so the electronic permittivity is HSE06's, on the same structure.", "The indices and the reflectance, at normal incidence, hold well below the gap and above the vibrations, and the polarisability is by Clausius and Mossotti's relation. A single permittivity is a mean over directions, and the single index and the reflectance follow from the mean electronic permittivity. The principal indices are listed lowest first, and the birefringence is their spread.", "Tensors have x along a and y in the plane of a and b, and a Born tensor is that of the atom at its site's listed position, with a row for each direction of the field. An element's sites are numbered in the structure's order.", "The listed frequencies are harmonic, at Γ and transverse, with each degenerate set given once. Stability away from Γ wasn't calculated.", "The static permittivity is for a cell that keeps its shape, so it leaves out any part from a piezoelectric strain.", "The remaining notes are on the crystal's structure and ground state.", "In our tests on oxides, the gap in r²SCAN with a U missed measured ones by 0.5 eV on average, and was about as often too wide as too narrow.", "r²SCAN+U can choose the wrong magnetic order, or give one to a crystal that really has none."], "values": {"static_permittivity": 32.0, "electronic_permittivity": 5.04, "ionic_permittivity": 27.0, "refractive_index": 2.24, "principal_refractive_indices": [2.199, 2.199, 2.334], "birefringence": 0.135, "reflectance_below_the_gap": 0.147, "electronic_polarisability_Å3_per_formula_unit": 14.2, "static_permittivity_tensor": [[30.1, 0, 0], [0, 30.1, 0], [0, 0, 35.7]], "electronic_permittivity_tensor": [[4.84, 0, 0], [0, 4.84, 0], [0, 0, 5.45]], "born_charges_e": [{"site": "Cr", "mean": 3.66, "tensor": [[3.42, -0.55, 0], [-0.55, 3.42, 0], [0, 0, 4.13]]}, {"site": "Zr", "mean": 6.07, "tensor": [[5.72, -0.82, 0], [-0.82, 5.72, 0], [0, 0, 6.76]]}, {"site": "Nb", "mean": 7.33, "tensor": [[6.97, -0.85, 0], [-0.85, 6.97, 0], [0, 0, 8.06]]}, {"site": "O1", "mean": -2.88, "tensor": [[-2.68, -1.47, -0.42], [-1.47, -2.68, -0.42], [-0.35, -0.35, -3.29]]}, {"site": "O2", "mean": -2.78, "tensor": [[-2.42, -1.21, 0.46], [-1.21, -2.42, 0.46], [0.29, 0.29, -3.52]]}, {"site": "O3", "mean": -2.86, "tensor": [[-2.96, -1.77, 0.25], [-1.77, -2.96, 0.25], [0.17, 0.17, -2.66]]}], "infrared_active_frequencies_cm-1": [45, 157, 201, 245, 266, 268, 297, 319, 326, 335, 377, 386, 435, 458, 485, 510, 514, 516, 535, 615, 680, 781], "permittivity_that_each_adds": [0.98, 0.71, 4.0, 4.83, 7.86, 0.03, 1.6, 1.49, 1.08, 0.25, 1.09, 0.09, 0.08, 1.03, 0.09, 0.03, 1.68, 0.0, 0.0, 0.01, 0.02, 0.0], "other_optical_frequencies_cm-1": [131, 157, 200, 236, 285, 324, 329, 380, 411, 423, 569, 585, 664, 723, 811], "highest_polar_longitudinal_frequency_cm-1": 797}, "structure": {"cell": {"a": 4.724, "c": 9.301}, "sites": [["Cr", "2a", 0, 0, 0], ["Zr", "2a", 0, 0, 0.3303], ["Nb", "2a", 0, 0, 0.6655], ["O", "4c", 0.1875, 0.1875, 0.8337], ["O", "4c", 0.1989, 0.1989, 0.5098], ["O", "4c", 0.2002, 0.2002, 0.1609]], "relaxed_in": "r²SCAN+U (U = 1 eV on Cr)", "starting_structure": "a calculated one from the Alexandria database"}, "ground_state": {"method": "r²SCAN+U", "program": "dft", "energy_above_hull_meV_per_atom": 40, "magnetic_order": "antiferromagnetic"}, "notes_on_the_results": {"notes": ["Of the 27.0 that the ions add to the mean permittivity, 7.86 comes from the vibration at 266 cm⁻¹ (kinetic energy 49% O and 44% Zr), 4.83 from that at 245 cm⁻¹ (55% Nb and 37% O) and 4.00 from that at 201 cm⁻¹ (50% Zr and 40% O). The lowest vibration that adds 0.1 or more is at 45 cm⁻¹ (54% Zr and 42% Nb), and adds 0.98. The polar vibrations' mean frequency, weighted by what each adds and taken over inverse squares, is 175 cm⁻¹.", "The lowest optical vibration's kinetic energy is 54% Zr and 42% Nb, and the highest one's 99% O.", "For comparison, the crystal was relaxed again and calculated wholly in PBEsol, with a U of 2.8 eV on Cr. Its volume there is 0.9% smaller. Its gap on the k-mesh is then 2.02 eV. That gives a mean electronic permittivity of 6.20 and a static one of 32.8, with the lowest vibration at 43 cm⁻¹. That relaxation, and any run in PBEsol with phonons or Berry phases, count in this record's times, but not in its values."]}, "run_times": {"this_property": ["r²SCAN+U finite-difference Γ-point phonons with their ground state (36 atoms, 32 k-points, spin-polarised): 12 min on 16 vCPUs (AMD EPYC).", "r²SCAN+U single point with Berry-phase polarisation, 55 runs (36 atoms, 72 k-points, spin-polarised): 32 s to 2.5 min each on 16 vCPUs, summing to 61 min.", "HSE06 single point (36 atoms, 12 k-points, spin-polarised): 53 s on 16 vCPUs (AMD EPYC).", "HSE06 DFPT permittivity and Born charges with their ground state (36 atoms, 12 k-points, further k-points of its own for the field's response, spin-polarised): 11 min on 32 vCPUs (Intel Xeon).", "PBEsol+U single point (36 atoms, 24 k-points, spin-polarised): 42 s on 4 vCPUs (Intel Xeon).", "PBEsol+U single point (36 atoms, 90 k-points, spin-polarised): 49 s on 16 vCPUs (Intel Xeon).", "PBEsol+U relaxation (36 atoms, 24 k-points, spin-polarised, 6 steps): 45 s on 16 vCPUs (Intel Xeon).", "PBEsol+U single point with band energies, 3 runs (36 atoms, 90 k-points, spin-polarised): from 34 s (bands at 25 k-points) to 51 s (bands at 71 k-points) on 16 vCPUs, summing to 2.1 min.", "PBEsol+U DFPT Γ-point phonons, permittivity and Born charges with their ground state (36 atoms, 32 k-points, further k-points of its own for the field's response, spin-polarised): 4.4 min on 16 vCPUs (AMD EPYC).", "Together these used 28 vCPU-hours."]}}